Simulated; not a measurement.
{"formula": "MoC", "space_group": "P6_3/mmc", "property": "cell", "units": {"volume": "Å³ per atom", "a": "Å", "c": "Å"}, "notes": ["A calculated cell leaves out zero-point and thermal expansion, unless its method names them.", "The starting structure is a calculated one from the Materials Project, with 8 atoms in the primitive cell.", "A method without structure_from relaxed the crystal itself. Its time sums all of its runs on this crystal, with any search of magnetic orders. A method with structure_from starts from that ground state, whose runs its time leaves out, and so does one with relaxed_again_from, which then relaxes the crystal by its own method. Runs on elements and free atoms, which many crystals share, are mostly left out too. Machines differ, so like runs' times can differ severalfold. K-points are counted before symmetry."], "calculated": {"the local density approximation": [{"method": "LDA", "program": "our DFT code", "values": {"volume": 10.09, "a": 2.963, "c": 10.618}, "vCPU_hours": 0.068, "longest_run": "Our DFT code, LDA relaxation (8 atoms, 576 k-points, 10 steps): 7 s on 4 vCPUs (AMD EPYC)"}], "GGAs": [{"method": "AM05", "program": "VASP 6.6.1", "values": {"volume": 10.19, "a": 2.978, "c": 10.62}}, {"method": "BLYP", "program": "our DFT code", "values": {"volume": 10.94, "a": 3.074, "c": 10.695}, "vCPU_hours": 0.11, "longest_run": "Our DFT code, BLYP single point (16 atoms, 288 k-points, spin-polarised, light settings): 9 s on 4 vCPUs (AMD EPYC)"}, {"method": "PBE", "program": "our DFT code", "values": {"volume": 10.5, "a": 3.01, "c": 10.709}, "vCPU_hours": 0.068, "longest_run": "Our DFT code, PBE relaxation (8 atoms, 1,280 k-points, 6 steps): 7 s on 4 vCPUs (AMD EPYC)"}, {"method": "PBEsol", "program": "our DFT code", "values": {"volume": 10.24, "a": 2.979, "c": 10.664}, "vCPU_hours": 0.061, "longest_run": "Our DFT code, PBEsol relaxation (8 atoms, 1,445 k-points, 6 steps): 7 s on 4 vCPUs (AMD EPYC)"}, {"method": "revPBE", "program": "our DFT code", "values": {"volume": 10.6, "a": 3.021, "c": 10.725}, "vCPU_hours": 0.11, "longest_run": "Our DFT code, revPBE single point (16 atoms, 288 k-points, spin-polarised, light settings): 9 s on 4 vCPUs (AMD EPYC)"}, {"method": "RPBE", "program": "our DFT code", "values": {"volume": 10.63, "a": 3.025, "c": 10.731}, "vCPU_hours": 0.11, "longest_run": "Our DFT code, RPBE single point (16 atoms, 288 k-points, spin-polarised, light settings): 9 s on 4 vCPUs (AMD EPYC)"}], "GGAs with dispersion forces": [{"method": "BEEF-vdW", "program": "VASP 6.6.1", "values": {"volume": 10.54, "a": 3.016, "c": 10.699}}, {"method": "optB86b-vdW", "program": "VASP 6.6.1", "values": {"volume": 10.43, "a": 3.004, "c": 10.677}}, {"method": "optB88-vdW", "program": "VASP 6.6.1", "values": {"volume": 10.58, "a": 3.023, "c": 10.694}}, {"method": "PBE+D3", "program": "our DFT code", "values": {"volume": 10.27, "a": 2.981, "c": 10.68}, "vCPU_hours": 0.066, "longest_run": "Our DFT code, PBE+D3 relaxation (8 atoms, 1,445 k-points, 6 steps): 8 s on 4 vCPUs (AMD EPYC)"}, {"method": "rev-vdW-DF2", "program": "VASP 6.6.1", "values": {"volume": 10.43, "a": 3.004, "c": 10.678}}, {"method": "revPBE+D3", "program": "our DFT code", "values": {"volume": 10.15, "a": 2.965, "c": 10.671}, "vCPU_hours": 0.063, "longest_run": "Our DFT code, revPBE+D3 relaxation (8 atoms, 576 k-points, 8 steps): 7 s on 4 vCPUs (AMD EPYC)"}, {"method": "rVV10", "program": "VASP 6.6.1", "values": {"volume": 10.76, "a": 3.04, "c": 10.761}}, {"method": "vdW-DF-cx", "program": "VASP 6.6.1", "values": {"volume": 10.34, "a": 2.994, "c": 10.656}}, {"method": "vdW-DF2", "program": "VASP 6.6.1", "values": {"volume": 11.2, "a": 3.091, "c": 10.825}}, {"method": "vdW-DF3-opt2", "program": "VASP 6.6.1", "values": {"volume": 10.41, "a": 3.001, "c": 10.673}}], "meta-GGAs": [{"method": "LAK", "program": "VASP 6.6.1", "values": {"volume": 10.67, "a": 3.045, "c": 10.632}}, {"method": "MS2", "program": "VASP 6.6.1", "values": {"volume": 10.35, "a": 2.992, "c": 10.678}}, {"method": "OFR2", "program": "VASP 6.6.1", "values": {"volume": 10.42, "a": 3.008, "c": 10.632}}, {"method": "revTPSS", "program": "VASP 6.6.1", "values": {"volume": 10.34, "a": 2.986, "c": 10.714}}, {"method": "r²SCAN", "program": "our DFT code", "values": {"volume": 10.46, "a": 3.025, "c": 10.562}, "vCPU_hours": 0.19, "longest_run": "Our DFT code, r²SCAN relaxation (8 atoms, 576 k-points, 10 steps): 9 s on 4 vCPUs (AMD EPYC)"}, {"method": "r²SCAN", "program": "VASP 6.6.1", "values": {"volume": 10.46, "a": 3.021, "c": 10.59}}, {"method": "r²SCAN+D3", "program": "our DFT code", "values": {"volume": 10.35, "a": 3.005, "c": 10.587}, "vCPU_hours": 0.23, "longest_run": "Our DFT code, r²SCAN+D3 relaxation (8 atoms, 1,280 k-points, 6 steps): 17 s on 16 vCPUs (AMD EPYC)"}, {"method": "r²SCAN+D4", "program": "our DFT code", "values": {"volume": 10.38, "a": 3.009, "c": 10.591}, "vCPU_hours": 0.24, "longest_run": "Our DFT code, r²SCAN+D4 single point (16 atoms, 288 k-points, spin-polarised, light settings): 21 s on 16 vCPUs (AMD EPYC)"}, {"method": "r²SCAN+rVV10", "program": "our DFT code", "values": {"volume": 10.4, "a": 3.01, "c": 10.605}, "vCPU_hours": 0.35, "longest_run": "Our DFT code, r²SCAN+rVV10 relaxation (8 atoms, 576 k-points, 9 steps): 25 s on 16 vCPUs (AMD EPYC)"}, {"method": "SCAN", "program": "VASP 6.6.1", "values": {"volume": 10.38, "a": 3.009, "c": 10.592}}], "hybrid functionals": [{"method": "B3LYP", "program": "our DFT code", "values": {"volume": 10.59, "a": 3.041, "c": 10.583}, "vCPU_hours": 1.5, "longest_run": "Our DFT code, B3LYP single point (8 atoms, 192 k-points, spin-polarised): 1.9 min on 16 vCPUs (Intel Xeon)"}, {"method": "HSE06", "program": "our DFT code", "values": {"volume": 10.23, "a": 3.004, "c": 10.47}, "vCPU_hours": 0.9, "longest_run": "Our DFT code, HSE06 relaxation (8 atoms, 192 k-points, 5 steps): 71 s on 16 vCPUs (Intel Xeon)"}, {"method": "HSE06+D3", "program": "our DFT code", "values": {"volume": 9.97, "a": 2.974, "c": 10.409}, "vCPU_hours": 1.1, "longest_run": "Our DFT code, HSE06+D3 relaxation (8 atoms, 192 k-points, 7 steps): 78 s on 16 vCPUs (Intel Xeon)"}, {"method": "HSEsol", "program": "our DFT code", "values": {"volume": 10.08, "a": 2.988, "c": 10.431}, "vCPU_hours": 2.0, "longest_run": "Our DFT code, HSEsol relaxation (8 atoms, 192 k-points, 6 steps): 2.9 min on 16 vCPUs (AMD EPYC)"}, {"method": "PBE0", "program": "our DFT code", "values": {"volume": 10.22, "a": 3, "c": 10.491}, "vCPU_hours": 1.3, "longest_run": "Our DFT code, PBE0 single point (8 atoms, 192 k-points, spin-polarised): 71 s on 16 vCPUs (AMD EPYC)"}, {"method": "r²SCAN0", "program": "our DFT code", "values": {"volume": 10.21, "a": 3.002, "c": 10.463}, "vCPU_hours": 2.6, "longest_run": "Our DFT code, r²SCAN0 single point (8 atoms, 192 k-points, spin-polarised): 4.7 min on 16 vCPUs (Intel Xeon)"}, {"method": "r²SCANh", "program": "our DFT code", "values": {"volume": 10.36, "a": 3.024, "c": 10.466}, "vCPU_hours": 1.8, "longest_run": "Our DFT code, r²SCANh single point (8 atoms, 192 k-points, spin-polarised): 2.3 min on 16 vCPUs (AMD EPYC)"}]}, "without_a_value": [{"methods": ["PBE+U in our DFT code"], "why": "Our set-up doesn't run it: PBE+U's Hubbard U and elements' energies were fitted to oxides, and don't hold in an alloy."}]}